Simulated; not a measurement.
{"formula": "AsO2", "space_group": "P2_1/m", "property": "effective masses", "method": {"name": "r²SCAN+rVV10 without spin–orbit coupling or phonons, as the bare bands' conductivity masses, averaged over each edge's carriers at 300 K", "program": "The DFT code and BoltzTraP2 26.3.1", "known_error": "In our tests against HSE06 with spin–orbit coupling, r²SCAN's mean masses were 8% off for the electrons of 12 semiconductors and 13% off for the holes of nine, which were mostly too light."}, "notes": ["The layers lie in the ab plane.", "A carrier's mass is the harmonic mean over directions.", "The distance to the next band is the least at one k-point, among the states within 0.1 eV of the edge.", "Coordinates of k are in the reciprocal axes of the conventional cell.", "The remaining notes are on the crystal's structure and ground state.", "The gap in r²SCAN+rVV10 is typically 20 to 30% too narrow, by our tests."], "structure": {"cell": {"a": 4.611, "b": 6.761, "c": 5.31, "beta": 91.56}, "sites": [["As", "2e", 0.208, 0.25, 0.21], ["As", "2e", 0.7121, 0.25, 0.6156], ["O", "2e", 0.3454, 0.25, 0.5373], ["O", "2e", 0.8387, 0.25, 0.3121], ["O", "4f", 0.2058, 0.5519, 0.2124]], "relaxed_in": "r²SCAN+rVV10", "starting_structure": "a calculated one from the Alexandria database"}, "values": {"electron_mass_mₑ": 0.77, "electron_masses_by_direction_mₑ": {"along b": 0.35, "at 3° from [10−1]": 1.7, "at 5° from [101]": 2.3}, "electron_mass_within_layers_mₑ": 0.59, "electron_density_of_states_mass_mₑ": 2.9, "effective_density_of_conduction_states_at_300_K_per_cm3": 1.2e+20, "conduction_bottom_at": "near k = (0.31, 0.5, −0.05)", "distance_to_the_next_conduction_band_eV": 0.0, "hole_mass_mₑ": 0.89, "hole_masses_by_direction_mₑ": {"along b": 0.36, "at 17° from c": 2.3, "at 17° from the normal to the bc plane": 6.7}, "hole_mass_within_layers_mₑ": 0.68, "hole_density_of_states_mass_mₑ": 2.7, "effective_density_of_valence_states_at_300_K_per_cm3": 1.1e+20, "valence_top_at": "near k = (0.03, 0.47, −0.5)", "distance_to_the_next_valence_band_eV": 0.0}, "ground_state": {"method": "r²SCAN+rVV10", "program": "dft", "energy_above_hull_meV_per_atom": 33, "magnetic_order": "none"}, "notes_on_the_results": {"notes": ["Two bands meet at the conduction bottom, to within 5 meV.", "The remaining notes are on the crystal's structure and ground state.", "The crystal lies 33 meV per atom above another structure of this formula, a measured one (COD 9007637) in space group Pnma."]}, "run_times": {"this_property": ["r²SCAN+rVV10 single point with band energies, 5 runs (12 atoms, 60 k-points): from 8 s (bands at 104 k-points) to 19 s (bands at 320 k-points) on 16 vCPUs (AMD EPYC), summing to 68 s.", "r²SCAN+rVV10 single point with band energies (12 atoms, 60 k-points, bands at 2 k-points): 9 s on 4 vCPUs (AMD EPYC).", "BoltzTraP2, band interpolation and Boltzmann transport (12 atoms, 4 bands, 598 irreducible k-points): 6 s on 4 vCPUs (Intel Xeon).", "Together these used 19 vCPU-minutes."]}}